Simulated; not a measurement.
{"formula": "Ni2Pt5Cu2", "space_group": "C2/m", "property": "electric field gradients and quadrupole couplings", "method": {"name": "r²SCAN", "program": "our DFT code", "known_error": "These runs use our DFT code's usual PAW data, as the ground state did."}, "notes": ["The gradients are for atoms at rest. Vzz is the tensor's principal value of largest size. A coupling is the size of eQVzz/h, for the isotope's tabulated quadrupole moment Q (Stone, IAEA, INDC(NDS)-0833, 2021). A site's number counts its element's sites in the structure's order.", "Spin–orbit coupling is left out, which can move the gradients at and beside Pt. In our tests it moved some heavy elements' by next to nothing, and Bi's in Bi₂Se₃ by over half.", "The gradients are those of the magnetic state, whose order, uneven filling of the orbitals or slight distortion can give a site a gradient or an asymmetry that the structure's symmetry forbids. Where it makes a site's atoms differ, the largest is given. An NQR line leaves out the hyperfine field of that order, which would split it.", "The remaining notes are on the crystal's structure and ground state.", "r²SCAN can give a metal moments that are too large, or that the real one lacks, and can choose the wrong order."], "caution": "Some of these results are doubtful; see the notes after them.", "structure": {"cell": {"a": 8.466, "b": 3.769, "c": 8.095, "beta": 108.24}, "sites": [["Ni", "4i", 0.3324, 0, 0.1115], ["Pt", "2a", 0, 0, 0], ["Pt", "4i", 0.0017, 0, 0.3363], ["Pt", "4i", 0.3289, 0, 0.7805], ["Cu", "4i", 0.3335, 0, 0.4454]], "relaxed_in": "r²SCAN", "starting_structure": "a calculated one from the Alexandria database"}, "values": {"sites": {"Ni": {"Vzz_1e21_V_per_m2": -0.8, "asymmetry": 0.41, "isotope": "61Ni", "quadrupole_coupling_size_MHz": 3.15, "highest_NQR_line_MHz": 1.62}, "Pt1": {"Vzz_1e21_V_per_m2": -4.92, "asymmetry": 0.64, "Vzz_axis": "at 51° to its shortest bond (to Ni)"}, "Pt2": {"Vzz_1e21_V_per_m2": -5.1, "asymmetry": 0.6, "Vzz_axis": "at 21° to its shortest bond (to Pt)"}, "Pt3": {"Vzz_1e21_V_per_m2": 2.24, "asymmetry": 0.58, "Vzz_axis": "at 72° to its shortest bond (to Ni)"}, "Cu": {"Vzz_1e21_V_per_m2": 1.08, "asymmetry": 0.46, "isotope": "63Cu", "quadrupole_coupling_size_MHz": 5.76, "highest_NQR_line_MHz": 2.98}}}, "ground_state": {"method": "r²SCAN", "program": "our DFT code", "energy_above_hull_meV_per_atom": 61, "magnetic_order": "ferromagnetic"}, "notes_on_the_results": {"notes": ["By Löwdin's projections in our DFT code, Pt1's d orbitals hold 9.01 electrons, and dxy + dx²−y² − (dxz + dyz)/2 − dz² is +0.08, with z along the axis of Vzz; Pt2's d orbitals hold 9.08 electrons, and dxy + dx²−y² − (dxz + dyz)/2 − dz² is +0.08, with z along the axis of Vzz; Pt3's d orbitals hold 9.04 electrons, and dxy + dx²−y² − (dxz + dyz)/2 − dz² is −0.04, with z along the axis of Vzz. These counts move charge from anions to cations, so they compare only between sites with like neighbours, and to about 0.03 electron. A positive imbalance makes Vzz more positive, but uneven p orbitals, which aren't counted, often outweigh it.", "The gradient at Pt1, Pt2 and Pt3 is what is left of large parts that cancel.", "The gradient at Ni is less sure than the known error says. In our repeats of gradients over 0.3 × 10²¹ V/m² that passed our other checks, our DFT code's and VASP's sizes differed by over a quarter at 17 of 48 sites of Ni, against 4% of the sites of most other elements.", "At Ni and Cu, a coarser mesh of k-points may change the gradient by up to a quarter, or by 0.04 × 10²¹ V/m² where it is small.", "We haven't compared a gradient at Pt1, Pt2 and Pt3 with measurement, so the known error doesn't cover it."]}, "run_times": {"this_property": ["Our DFT code, r²SCAN single point with electric field gradients (9 atoms, 3,456 k-points, spin-polarised): 10 min on 16 vCPUs (Intel Xeon).", "Our DFT code, r²SCAN single point with electric field gradients on a coarser k-mesh as a check (9 atoms, 1,600 k-points, spin-polarised): 3.3 min on 16 vCPUs (Intel Xeon).", "Our DFT code, r²SCAN single point (9 atoms, 784 k-points, spin-polarised): 2.7 min on 16 vCPUs (Intel Xeon).", "Together these used 4.3 vCPU-hours."]}}